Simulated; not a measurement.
{"formula": "RbTlGeS3", "space_group": "C2/m", "property": "spin–orbit splittings at the band edges", "method": {"name": "r²SCAN with spin–orbit coupling", "program": "dft", "known_error": "In our tests on 11 semiconductors with no atom heavier than tellurium, r²SCAN's split-off energies were typically 5% under the measured ones (in Carrier and Wei, arXiv:cond-mat/0403409), while its gaps are usually too narrow, and its spin splittings have had only one test against measurement (Sakano et al., arXiv:1205.3005)."}, "notes": ["The bands, and so the gap, were made self-consistent with spin–orbit coupling, with no atom moved.", "The crystal has an inversion, which with time reversal keeps every level twofold, so no band's spins are split.", "Coordinates of k are in the reciprocal axes of the conventional cell.", "The remaining notes are on the crystal's structure and ground state.", "The gap in r²SCAN+rVV10 is typically 20 to 30% too narrow, by our tests."], "values": {"r²SCAN_gap_without_the_coupling_eV": 2.07, "r²SCAN_gap_with_the_coupling_eV": 2.04, "valence_top_at": "zone-boundary point k = (0.5, 0.5, 0)", "conduction_bottom_at": "near k = (0, 0, 0.33)", "valence_spin_splitting_meV": 0, "valence_spin_splitting_coefficient_α_eV_Å": 0, "conduction_spin_splitting_meV": 0, "conduction_spin_splitting_coefficient_α_eV_Å": 0}, "structure": {"cell": {"a": 12.911, "b": 6.745, "c": 9.462, "beta": 124.55}, "sites": [["Rb", "4i", 0.2035, 0, 0.8263], ["Tl", "4i", 0.4013, 0, 0.6125], ["Ge", "4i", 0.117, 0, 0.1887], ["S", "4g", 0, 0.248, 0], ["S", "4i", 0.1109, 0, 0.4126], ["S", "4i", 0.3055, 0, 0.2444]], "relaxed_in": "r²SCAN+rVV10", "starting_structure": "a calculated one from the Open Quantum Materials Database"}, "ground_state": {"method": "r²SCAN+rVV10", "program": "dft", "energy_above_hull_meV_per_atom": 0, "magnetic_order": "none"}, "notes_on_the_results": {"notes": ["Without the coupling, neither edge is a threefold level that lies clear of the other bands, so no split-off energy is given.", "The remaining notes are on the crystal's structure and ground state.", "The crystal's relaxation began in space group P-1 with 12 atoms in the primitive cell, and ended within 0.03 Å of the higher symmetry of space group C2/m."]}, "run_times": {"this_property": ["r²SCAN single point (12 atoms, 40 k-points): 15 s on 4 vCPUs (Intel Xeon).", "r²SCAN single point (12 atoms, 120 k-points): 15 s on 16 vCPUs (Intel Xeon).", "r²SCAN single point with band energies, 2 runs (12 atoms, 40 k-points): 7 s (bands at 52 k-points) and 30 s (bands at 125 k-points) on 16 vCPUs (Intel Xeon).", "r²SCAN single point with band energies (12 atoms, 40 k-points, bands at 15 k-points): 18 s on 4 vCPUs (Intel Xeon).", "r²SCAN+SOC single point with band energies (12 atoms, 40 k-points, with a search for the band edges over many further k-points): 29 s on 16 vCPUs (Intel Xeon).", "Together these used 24 vCPU-minutes."]}}